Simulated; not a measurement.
{"formula": "KZnPS4", "space_group": "P2_1/m", "property": "band gap", "method": {"name": "HSE06, without phonons or spin–orbit coupling, but for the values that name the coupling", "program": "dft", "known_error": "In our tests on 150 semiconductors to which it gave 1 to 4 eV, HSE06 missed the measured gap by 0.3 eV on average, and was up to about 1 eV too narrow in ionic ones."}, "notes": ["Coordinates of k are in the reciprocal axes of the conventional cell."], "values": {"band_gap_eV": 3.17, "gap_type": "indirect", "valence_top_at": "zone-boundary point k = (0, 0, 0.5)", "conduction_bottom_at": "zone-boundary point k = (0.5, 0, 0)", "least_direct_gap_eV": 3.25, "least_direct_gap_at": "zone-boundary point k = (0, 0, 0.5)", "band_gap_with_spin_orbit_eV": 3.17}, "structure": {"cell": {"a": 5.845, "b": 7.066, "c": 8.469, "beta": 105.32}, "sites": [["K", "2e", 0.2482, 0.25, 0.0894], ["Zn", "2e", 0.3011, 0.25, 0.6616], ["P", "2e", 0.8159, 0.25, 0.6946], ["S", "2e", 0.5399, 0.25, 0.4861], ["S", "2e", 0.6576, 0.25, 0.8847], ["S", "4f", 0.0372, 0.0212, 0.7141]], "relaxed_in": "r²SCAN+rVV10", "starting_structure": "a calculated one from the Alexandria database"}, "ground_state": {"method": "r²SCAN+rVV10", "program": "dft", "energy_above_hull_meV_per_atom": 68, "band_gap_eV": 2.4, "magnetic_order": "none"}, "notes_on_the_results": {"notes": ["Spin–orbit coupling doesn't change the gap in r²SCAN on this structure, and so is taken not to change HSE06's."]}, "run_times": {"this_property": ["HSE06 single point with band energies (14 atoms, 30 k-points, bands at 5 k-points): 13 s on 16 vCPUs (Intel Xeon).", "r²SCAN single point, 2 runs (14 atoms): 10 s (30 k-points) and 27 s (120 k-points) on 4 vCPUs (Intel Xeon).", "r²SCAN single point with band energies (14 atoms, 30 k-points, bands at 76 k-points): 12 s on 16 vCPUs (Intel Xeon).", "r²SCAN single point with band energies (14 atoms, 30 k-points, bands at 31 k-points): 21 s on 4 vCPUs (Intel Xeon).", "r²SCAN+SOC single point with band energies (14 atoms, 30 k-points, with a search for the band edges over many further k-points): 16 s on 16 vCPUs (Intel Xeon).", "Together these used 15 vCPU-minutes.", "Of these, the runs added for a study of the band edges with spin–orbit coupling (methods run: r²SCAN, r²SCAN+SOC) used 11 vCPU-minutes.", "A calculation may also rest on runs that weren't added for it."]}}